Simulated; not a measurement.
{"formula": "CuFe3(PO4)4", "space_group": "Pm", "property": "band gap and magnetic moments under pressure", "method": {"name": "r²SCAN+U (U = 2.5 eV on Fe), from cells of slightly less and more volume with the shape and atoms relaxed, at 0 K", "program": "dft", "known_error": "In our tests of r²SCAN on nine mostly stiff crystals without moments, the gap's dE/d ln V was on average 1.0 eV from the measured one and its dE/dP 7 meV per GPa, though a soft crystal's error per GPa can be many times that, and those tests say nothing of a magnet's slopes."}, "notes": ["The remaining notes are on the crystal's structure and ground state.", "r²SCAN binds monovalent Cu in oxides too weakly against divalent Cu and the metal, by about 0.1 eV for each Cu atom in our test against measurement. So it makes Cu₂O unstable against CuO and Cu, though the real one is stable.", "In our tests on oxides, the gap in r²SCAN with a U missed measured ones by 0.5 eV on average, and was about as often too wide as too narrow.", "r²SCAN+U can choose the wrong magnetic order, or give one to a crystal that really has none."], "caution": "Some of these results are doubtful; see the notes after them.", "values": {"gap_slope_with_pressure_meV_per_GPa": 17.1, "gap_slope_with_log_volume_eV": -0.94, "least_direct_gap_slope_with_log_volume_eV": null, "log_moment_slope_with_log_volume": 0.02, "hydrostatic_bulk_modulus_GPa": 55.1}, "structure": {"cell": {"a": 4.85, "b": 5.869, "c": 9.883, "beta": 92.54}, "sites": [["Cu", "1a", -0.0053, 0, 0.0025], ["Fe", "1a", 0.3215, 0, 0.5288], ["Fe", "1b", 0.4121, 0.5, 0.0936], ["Fe", "1b", 0.8241, 0.5, 0.5793], ["P", "1a", 0.4637, 0, 0.2045], ["P", "1a", 0.789, 0, 0.7062], ["P", "1b", 0.2559, 0.5, 0.4024], ["P", "1b", 0.9319, 0.5, 0.9061], ["O", "1a", 0.0951, 0, 0.6848], ["O", "1a", 0.1461, 0, 0.1725], ["O", "1a", 0.4927, 0, 0.3591], ["O", "1a", 0.7423, 0, 0.8587], ["O", "1b", 0.1835, 0.5, 0.2526], ["O", "1b", 0.5665, 0.5, 0.4281], ["O", "1b", 0.6283, 0.5, 0.9284], ["O", "1b", 0.9983, 0.5, 0.7576], ["O", "2c", 0.0958, 0.3032, 0.982], ["O", "2c", 0.1169, 0.2975, 0.4783], ["O", "2c", 0.5936, 0.2128, 0.1442], ["O", "2c", 0.632, 0.2015, 0.6338]], "relaxed_in": "r²SCAN+U (U = 2.5 eV on Fe)", "starting_structure": "a calculated one from the Alexandria database"}, "ground_state": {"method": "r²SCAN+U", "program": "dft", "energy_above_hull_meV_per_atom": 33, "band_gap_eV": 0.43, "magnetic_order": "antiferromagnetic"}, "notes_on_the_results": {"notes": ["With 2% less and more volume (steps of 0.02 in ln V), and the shape and atoms relaxed, in the same magnetic order, the pressure changes by +1.11 and −1.09 GPa, which is a bulk modulus of 55.1 GPa. Each 1% of volume changes a by 0.44%, b by 0.27% and c by 0.29%, and the angles too.", "The r²SCAN+U gap changes by +17 meV when squeezed and by −21 meV when stretched, so dE/d ln V is −0.94 eV and dE/dP is 17.1 meV per GPa.", "The least direct gap changes by −63 meV when squeezed and by 0 meV when stretched. Those make no single slope. The squeezed side alone gives a dE/d ln V of 3.14 eV and the stretched side −0.02, and neither counts as a result.", "The integral of the spin density's size, which is 0.60 μB per atom, changes by −0.05% when squeezed and by +0.05% when stretched, so d ln m/d ln V is 0.02.", "A slope of under 1 eV in the volume is within the method's error, so even its sign is unsure."]}, "run_times": {"this_property": ["r²SCAN+U relaxation in a fixed cell, 7 runs (48 atoms, 84 k-points, spin-polarised): from 2.3 min (3 steps) to 5.1 min (6 steps) on 16 vCPUs (AMD EPYC), summing to 25 min.", "r²SCAN+U single point with band energies, 3 runs (48 atoms, 84 k-points, spin-polarised): from 66 s (bands at 34 k-points) to 1.8 min (bands at 38 k-points) on 16 vCPUs (AMD EPYC), summing to 4.3 min.", "Together these used 7.9 vCPU-hours."]}}